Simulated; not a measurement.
{"formula": "KMoCl6", "space_group": "C2/c", "property": "magnetic ground state among collinear orders", "method": {"name": "r²SCAN+U+rVV10 (U = 2.7 eV on Mo)", "program": "dft", "known_error": "On oxides and halides with a U in our tests, it told rightly whether a magnet has a net moment or is an antiferromagnet in 158 of 184, missed measured ordered moments by 0.3 μB on average, and gave an order to 10 of 11 that really have none. Its competing phases and elements may have used any of our builds. Put on one zero, their energies agreed within 0.13 meV per atom in nine of ten, but about one magnetic run in fifty ended in another state."}, "notes": ["The moments are spins alone, and a site's is that within a sphere whose radius is about 0.4 of its atom's shortest bond. That holds only a third to three quarters of a 4d or 5d ion's spin.", "A label such as Cl1 counts that element's sites, in the structure's order."], "caution": "Some of these results are doubtful; see the notes after them.", "structure": {"cell": {"a": 9.585, "b": 8.276, "c": 10.936, "beta": 96.09}, "sites": [["K", "4e", 0, 0.5023, 0.25], ["Mo", "4c", 0.25, 0.25, 0], ["Cl", "8f", 0.028, 0.1736, 0.9182], ["Cl", "8f", 0.1793, 0.478, 0.5109], ["Cl", "8f", 0.1894, 0.1992, 0.2008]], "relaxed_in": "r²SCAN+U+rVV10 (U = 2.7 eV on Mo)", "starting_structure": "a guess, made by putting other elements into another crystal's structure, and relaxing or resizing it with learned potentials"}, "values": {"magnetic_order": "antiferromagnetic", "kind_of_order_is_decided_in_this_method": false, "net_moment_μB_per_formula_unit": 0.0, "site_moments_μB": {"Mo": [0.77, -0.77], "Cl1": [0.04, -0.04]}, "list_of_orders": [{"order": "the ground state's order (spins opposed in none of the Mo–Mo pairs at 6.33 Å and all at 6.86 Å)", "energy_meV_per_magnetic_atom": -0.4}, {"order": "spins opposed in none of the Mo–Mo pairs at 6.33 Å and half at 6.86 Å", "energy_meV_per_magnetic_atom": -0.2}, {"order": "parallel spins", "energy_meV_per_magnetic_atom": 0}, {"order": "spins opposed in all of the Mo–Mo pairs at 6.33 Å and all at 6.86 Å", "energy_meV_per_magnetic_atom": 0.1}]}, "ground_state": {"method": "r²SCAN+U+rVV10", "program": "dft", "energy_above_hull_meV_per_atom": 14}, "notes_on_the_results": {"notes": ["By their coarse meshes of k-points, the list's energies can be several meV off.", "The lowest orders that were compared lie within 1 meV per magnetic atom of each other, so in this method the crystal would order only below about 10 K, if at all, unless other pairs of spins couple more strongly.", "The magnetic order is undecided, since the lowest states are too close to rank with confidence. One of them has a net moment of 1.0 μB per formula unit, and the values are for another. Spins are parallel out to 6.33 Å, and opposed in all of the Mo–Mo pairs at 6.86 Å and in all at 6.88 Å. The spins form alternating (001) layers, 5.4 Å apart. With its spins parallel, the net moment is 1.00 μB per formula unit, which counts the spin outside the spheres too.", "This is the lowest state found from eight collinear starts. The list's distances and energies, per Mo, are from rougher runs with fewer k-points, on the structure relaxed from parallel spins. With the full k-points, and relaxed only where that promised a gain, this state lies 0.4 meV per Mo below parallel spins. Relaxing this order promised next to no gain, so its structure is the one to which the parallel start relaxed. The gap depends on the order: in r²SCAN+U+rVV10 and on the same k-points, another state, with a net moment of 1.0 μB per formula unit, has a gap that is 0.18 eV narrower. In the rougher runs, an opposed order at +0.4 meV per Mo has a gap in r²SCAN+U+rVV10 that is 0.28 eV wider than parallel spins'. The list leaves out further states, from +0.2 up.", "The electrons with a U may settle in several states, and this is the lowest that a search found in this cell.", "The gap in r²SCAN+U+rVV10 may be too narrow, but a U on Mo or W can also open a gap in a crystal that is really a metal."]}}